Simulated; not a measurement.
{"formula": "CoPaUS4", "space_group": "P-1", "property": "Bader charges", "method": {"name": "r²SCAN, with Bader's analysis of the density", "program": "our DFT code", "known_error": "In our tests on over 100 crystals, our DFT code's and VASP's mean charges of an element differed by 0.01 e in the median, and by about 0.3 e at most, in perchlorates, where our DFT code's match a calculation with all the electrons."}, "notes": ["Sites are numbered by element in the order of the structure's list, and are given only where an element's atoms differ by 0.05 e or more.", "A Bader charge is not an oxidation state: in a salt it's usually smaller, and in an alloy it also counts how the atoms share the space.", "Our own script averages the atoms' charges, and gives any maximum of the density on a bond between two like atoms of a non-metal or metalloid to those atoms.", "The values leave out spin–orbit coupling.", "The remaining notes are on the crystal's structure and ground state.", "Few compounds of Pa have been made, so a missing competing phase is likelier than usual.", "A partly filled 5f shell has several states in r²SCAN, and a calculation can end in one that is up to 0.1 eV per atom above the lowest, with another gap and another ranking of the magnetic orders. An order of the 5f electrons can distort a crystal far more here than it really does: in our tests it strained a cubic one by 3.5%.", "The ground state's moments on protactinium and uranium are the spins alone, without the orbital moments that spin–orbit coupling brings. The real moments on protactinium and uranium, and their order, may be quite different, or they may vanish.", "r²SCAN puts the filled 5f levels of protactinium and uranium too high and the empty ones too low, so the real gap may be much wider than r²SCAN's.", "r²SCAN can choose the wrong magnetic order, or give one to a crystal that really has none.", "r²SCAN puts the magnetic metals Cr, Fe and Co too low in energy beside many of their compounds, so this crystal's energy above the hull may be too high."], "caution": "The crystal's structure or ground state is in some doubt; see the notes after the results.", "structure": {"cell": {"a": 6.505, "b": 6.583, "c": 7.429, "alpha": 73.61, "beta": 89.79, "gamma": 78.53}, "sites": [["Co", "2i", 0.2475, 0.2586, 0.189], ["Pa", "2i", 0.3119, 0.7803, 0.0538], ["U", "2i", 0.3055, 0.7748, 0.559], ["S", "2i", 0.0218, 0.0277, 0.2333], ["S", "2i", 0.2732, 0.4699, 0.3743], ["S", "2i", 0.2775, 0.4602, 0.89], ["S", "2i", 0.4709, 0.0245, 0.7448]], "relaxed_in": "r²SCAN", "starting_structure": "a calculated one from the Alexandria database"}, "values": {"mean_charges_e": {"Co": 0.62, "Pa": 2.13, "U": 1.88, "S": -1.16}, "charges_of_unlike_sites_e": {"S1": -1.19, "S2": -1.13, "S3": -1.12, "S4": -1.19}, "mean_basin_volumes_Å3": {"Co": 12.6, "Pa": 19.4, "U": 20.6, "S": 24.2}}, "ground_state": {"method": "r²SCAN", "program": "our DFT code", "energy_above_hull_meV_per_atom": 88, "magnetic_order": "antiferromagnetic"}, "notes_on_the_results": {"notes": ["The remaining notes are on the crystal's structure and ground state.", "The crystal's relaxation began in space group P2_1/m with 14 atoms in the primitive cell, and didn't keep that symmetry.", "The ground state's band edges weren't searched for again with spin–orbit coupling, so its gap with that may be too wide."]}, "run_times": {"this_property": ["Our DFT code, r²SCAN single point with Bader charges (28 atoms, 168 k-points, spin-polarised): 19 min on 16 vCPUs (Intel Xeon)."]}}